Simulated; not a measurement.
{"formula": "CoPt8", "space_group": "I4/mmm", "property": "phonon-limited electrical resistivity", "method": {"name": "Harmonic phonons and their coupling to each spin's electrons by linear response in PBEsol, without spin–orbit coupling, and then the Boltzmann equation with the spins held in the ground state's order, whose result our own script scales to the converged plasma energies", "program": "dft", "known_error": "It leaves out magnons and disorder of the spins, and in our tests it gave 0.24 to 0.79 times the measured resistivities of seven magnets that are ordered at 300 K, and Fe's current a polarisation of 21%, against 77% measured in a film (arXiv:2412.20531)."}, "notes": ["Its metals are perfectly ordered here, and a real alloy of them may not be. The resistivity is the ordered model's. Scattering by disorder is left out, and can far outweigh the phonons', so the disordered alloy's may be many times higher.", "The mesh of phonons stands for a supercell 12 Å wide.", "The resistivity that is given without an axis is the inverse of the conductivity's mean over directions, any mean free path is a mean too, and each plasma energy a root mean square.", "The current is shared between the spins by Ziman's formula, as if only phonons scattered, and no collision flipped a spin.", "Magnons and disorder of the spins are left out. They add to the resistivity and mix the two spins' currents, the more so the nearer the ordering temperature is, which isn't calculated here. Spin–orbit coupling, which mixes the spins, is left out too, and may matter with Pt.", "A magnet's phonons are interpolated plainly, with no correction from the mesh for the Fermi surface, which can put λ a fifth or more off.", "These numbers are for spins that are held in order, which can itself make directions differ. If the real crystal orders only below 300 K, or not at all, then at 300 K its current isn't polarised, and any disordered moments may scatter more than the phonons do.", "It's in PBEsol since we don't run r²SCAN's linear response on magnets.", "The remaining notes are on the crystal's structure and ground state.", "r²SCAN can give a metal moments that are too large, or that the real one lacks, and can choose the wrong order."], "caution": "Some of these results are doubtful; see the notes after them.", "values": {"resistivity_300K_microohm_cm": 9.9, "resistivity_by_axis_300K_microohm_cm": {"a": 10, "c": 9.4}, "current_weighted_mean_free_path_300K_nm": 8.9, "currents_spin_polarisation_towards_the_majority_percent": 41, "largest_size_of_that_polarisation_along_any_direction_percent": 42, "carriers_by_spin": {"majority": {"plasma_energy_eV": 4.9, "states_at_fermi_level_per_eV_per_atom": 0.53, "electron_phonon_coupling_lambda": 0.3, "transport_electron_phonon_coupling": 0.3}, "minority": {"plasma_energy_eV": 4.2, "states_at_fermi_level_per_eV_per_atom": 1.02, "electron_phonon_coupling_lambda": 0.49, "transport_electron_phonon_coupling": 0.54}}}, "structure": {"cell": {"a": 8.303, "c": 3.902}, "sites": [["Co", "2a", 0, 0, 0], ["Pt", "8h", 0.3375, 0.3375, 0], ["Pt", "8i", 0.3289, 0, 0]], "relaxed_in": "r²SCAN", "starting_structure": "a calculated one from the Open Quantum Materials Database"}, "ground_state": {"method": "r²SCAN", "program": "dft", "energy_above_hull_meV_per_atom": 0, "magnetic_order": "ferromagnetic"}, "notes_on_the_results": {"notes": ["The values aren't for the structure given, but for the one to which it relaxes again in PBEsol, where its volume is 2.1% smaller. The moments within its atoms' spheres are 2% below the ground state's, and its net moment is 4.33 μB per formula unit, against the ground state's 4.32.", "Any mean free path isn't scaled to the converged plasma energies, and its convergence wasn't checked. With an eighth of the points on the mesh for the Fermi surface, the resistivity differs by up to 3%. For any spin that carries much of the current, the full mesh's density of states is within 3% of the converged one. The phonons' own mesh wasn't refined. The phonons were calculated directly at none of the wavevectors that would double the primitive cell, so an instability there could be missed."]}, "run_times": {"this_property": ["PBEsol single point, 2 runs (9 atoms, spin-polarised): 4 s (81 k-points) and 18 s (648 k-points) on 4 vCPUs (AMD EPYC).", "PBEsol relaxation (9 atoms, 320 k-points, spin-polarised, 5 steps): 10 s on 16 vCPUs (Intel Xeon).", "PBEsol DFPT electron–phonon coupling with its ground state and Boltzmann resistivity (9 atoms, 9×9×9 k-mesh, 3×3×3 q-mesh, 22×22×22 fine k- and q-mesh, spin-polarised): 3.1 h on 60 vCPUs (Intel Xeon).", "Together these used 187 vCPU-hours."]}}